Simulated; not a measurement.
{"formula": "Tl4As", "space_group": "P4/nbm", "property": "orbital make-up of the electronic states", "method": {"name": "r²SCAN+rVV10, with Löwdin's projections of the states", "program": "our DFT code", "known_error": "In our tests on 61 crystals, our DFT code and VASP agreed within 0.05 eV on a centre and 1 point on a share nine times in ten, but another choice of orbitals often changes a share by 10 to 60% of itself, and typically moves a centre by 0.1 eV, or by 0.3 for an early metal's d and 0.7 for a metal's p."}, "notes": ["Our DFT code projects the states on free atoms' orbitals, made orthogonal by Löwdin's method, and our own script averages over energy, so counts and shares are approximate.", "A shell's centre is the mean energy of the middle 80% of its filled states, over all its element's atoms, and its marks are the means around their 10% and 90% points. Its count includes its share of the bonds, so a formally empty shell has one too.", "Energies are from the Fermi level, and states are counted down to −17 eV. A shell may have gaps between its marks, so its centre is a mean and needn't be a level. Weight in a distant band can pull a mark far out, and the centre too.", "Densities of states are of both spins, and are converged to about 5%, except beside narrow peaks and in dips. Those at the Fermi level are averaged over about 0.1 eV, so beside a steep edge they take in its tail.", "The rest of the states lies in shells that aren't named, such as most elements' outer s, or in no orbital, as between the atoms.", "These states are calculated without spin–orbit coupling, which would split Tl 6p."], "structure": {"origin_choice": 2, "cell": {"a": 6.733, "c": 6.529}, "sites": [["Tl", "8m", 0.0746, 0.9254, 0.2702], ["As", "2a", 0.25, 0.25, 0]], "relaxed_in": "r²SCAN+rVV10", "starting_structure": "a calculated one from the Alexandria database"}, "values": {"filled_shells": {"Tl 6s": {"electrons_per_atom": 1.6, "centre_eV": -5.65, "lower_mark_eV": -8.4, "upper_mark_eV": -2.0}, "Tl 6p": {"electrons_per_atom": 1.4, "centre_eV": -3.68, "lower_mark_eV": null, "upper_mark_eV": -0.5}, "As 4s": {"electrons_per_atom": 1.7, "centre_eV": -10.32, "lower_mark_eV": -12.6, "upper_mark_eV": -5.2}, "As 4p": {"electrons_per_atom": 3.5, "centre_eV": -2.64, "lower_mark_eV": -7.0, "upper_mark_eV": -0.7}}, "states_at_the_fermi_level_per_eV_per_atom": 0.35, "mean_states_per_eV_per_atom_in_ranges_from_the_fermi_level": {"−1.5 to 0 eV": 0.43, "−0.3 to 0 eV": 0.36, "0 to 0.3 eV": 0.38, "0 to 1.5 eV": 0.44}, "shares_at_the_fermi_level_percent": {"Tl 6p": 64, "As 4p": 16, "Tl 6s": 15, "As 4s": 2, "the rest": 2}, "states_at_the_fermi_level_per_eV_per_atom_of_its_element": {"Tl 6s": 0.067, "Tl 6p": 0.28, "As 4s": 0.043, "As 4p": 0.28}}, "ground_state": {"method": "r²SCAN+rVV10", "program": "our DFT code", "energy_above_hull_meV_per_atom": 27, "magnetic_order": "none"}, "notes_on_the_results": {"notes": ["Part of Tl 6p lies far down, among the s bands, which pull its lower mark down to −10.0 eV, so that isn't given as a value.", "Within 1.5 eV of the Fermi level the density of states, per eV and atom and averaged over about 0.1 eV, is highest (0.69) at +1.25 eV. Within 1.5 eV of the Fermi level it is lowest (0.29) at −0.40 eV.", "The remaining notes are on the crystal's structure and ground state.", "The crystal's relaxation began in space group P2/c with 10 atoms in the primitive cell, and ended within 0.03 Å of the higher symmetry of space group P4/nbm."]}, "run_times": {"this_property": ["Our DFT code, r²SCAN+rVV10 single point with density of states (10 atoms, 6×6×6 k-mesh, 10×10×10 k-mesh for the density of states): 59 s on 16 vCPUs (Intel Xeon)."]}}